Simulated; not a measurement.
{"series": "CH3C(C)NH2* → CH3C(C)NH* + H*, on the clean faces of conductors", "what_changes": "the face", "about": "These values are gathered from the members' own records, and the series may have further members that aren't given here. A pair of members is compared in the methods that have both. The methods disagree on it if two put it in opposite orders, each by more than any stated margin, and it's otherwise too close to tell if one is within that margin. Signs are counted likewise. A percentage is null where the mean size is within the margin. Agreement between methods doesn't show that they're right.", "quantities": [{"quantity": "the reaction's energy, in eV", "methods_and_checks": ["Plane-wave PAW DFT. rev-vdW-DF2 made the structures and vibrations, from starts that learned potentials proposed, and r²SCAN+rVV10, optB88-vdW and RPBE are single points on those structures. optB88-vdW is close kin to rev-vdW-DF2, so their agreement shows little, and RPBE has no dispersion, so it binds large fragments too weakly. A star marks what is adsorbed. Each fragment is alone in its cell on a clean face, where a film that grows is crowded and rough. Energies are electronic, with no zero-point energy unless they say so. Against 9 binding energies of H, O and small molecules on Ru, Rh and Ir, derived from measurements, the mean absolute error was 0.33 eV (29% of the mean size) in rev-vdW-DF2, 0.49 (43%) in r²SCAN+rVV10, 0.33 (29%) in optB88-vdW and 0.29 (25%) in RPBE. In rev-vdW-DF2, all of them were too strong. RPBE's error is mostly that of NH₃ and two alkanes, which it binds too weakly or not at all. In rev-vdW-DF2, 7 differences between them of over 0.2 eV (0.61 on average) were 25% off, and 100% had the right sign. So rev-vdW-DF2 missed our pass mark (0.2 eV and 25%, with differences under 50% off and 85% right in sign). Trends between faces are barely tested. No measured case had a halogen, a precursor or a large ligand, or was on Mo or a compound."], "members": [{"member": "Pt(111)", "rev-vdW-DF2": 0.56, "r²SCAN+rVV10": 0.46, "optB88-vdW": 0.62, "RPBE": 0.7}, {"member": "Rh(111)", "rev-vdW-DF2": 0.2, "r²SCAN+rVV10": 0.2, "optB88-vdW": 0.18, "RPBE": 0.09}], "agreement": {"margin": 0.05, "all methods but RPBE": {"on_each_member's_sign": {"agree": 2, "disagree": 0}, "on_each_pair's_order": {"agree": 1, "disagree": 0}}, "all methods": {"on_each_member's_sign": {"agree": 2, "disagree": 0}, "on_each_pair's_order": {"agree": 1, "disagree": 0}}, "r²SCAN+rVV10 against rev-vdW-DF2": {"on_each_member's_sign": {"agree": 2, "disagree": 0}, "on_each_pair's_order": {"agree": 1, "disagree": 0}, "mean_difference": -0.05, "mean_absolute_difference_as_percent_of_the_mean_size": 13.2, "mean_absolute_difference_in_changes_between_members_as_percent_of_their_mean_size": 27.8}, "optB88-vdW against rev-vdW-DF2": {"on_each_member's_sign": {"agree": 2, "disagree": 0}, "on_each_pair's_order": {"agree": 1, "disagree": 0}, "mean_difference": 0.02, "mean_absolute_difference_as_percent_of_the_mean_size": 10.5, "mean_absolute_difference_in_changes_between_members_as_percent_of_their_mean_size": 22.2}, "RPBE against rev-vdW-DF2": {"on_each_member's_sign": {"agree": 2, "disagree": 0}, "on_each_pair's_order": {"agree": 1, "disagree": 0}, "mean_difference": 0.015, "mean_absolute_difference_as_percent_of_the_mean_size": 32.9, "mean_absolute_difference_in_changes_between_members_as_percent_of_their_mean_size": 69.4}}}, {"quantity": "the barrier, as the rise from the reactants to the highest of them, the top and the products, in eV", "methods_and_checks": ["Plane-wave PAW DFT. rev-vdW-DF2 made the structures and vibrations, from starts that learned potentials proposed, and r²SCAN+rVV10, optB88-vdW and RPBE are single points on those structures. optB88-vdW is close kin to rev-vdW-DF2, so their agreement shows little, and RPBE has no dispersion, so it binds large fragments too weakly. A star marks what is adsorbed. Each fragment is alone in its cell on a clean face, where a film that grows is crowded and rough. Energies are electronic, with no zero-point energy unless they say so. Against 15 barriers of small molecules on Ru, Rh, Ir and NiAl, derived from measurements (three are those of functionals that match molecular beams, one of them RPBE), the mean absolute error was 0.41 eV (46% of the mean size) in rev-vdW-DF2, 0.50 (55%) in r²SCAN+rVV10, 0.35 (39%) in optB88-vdW and 0.16 (18%) in RPBE. On average rev-vdW-DF2 put the 7 from the gas 0.56 eV (77%) too low, the 5 splittings on the surface 0.29 eV (31%) too low and the 3 recombinations 0.28 eV (22%) too high. In rev-vdW-DF2, 29 differences between them of over 0.2 eV (0.87 on average) were 58% off, and 86% had the right sign. So rev-vdW-DF2 missed our pass mark (0.2 eV and 25%, with differences under 50% off and 85% right in sign). RPBE met it. Trends between faces are barely tested. No measured case had a halogen, a precursor or a large ligand, or was on Mo or a silicide."], "members": [{"member": "Pt(111)", "rev-vdW-DF2": 1.07, "r²SCAN+rVV10": 1.08, "optB88-vdW": 1.06, "RPBE": 0.98}, {"member": "Rh(111)", "rev-vdW-DF2": 1.05, "r²SCAN+rVV10": 1.11, "optB88-vdW": 1.1, "RPBE": 1.07}], "agreement": {"margin": 0.05, "all methods but RPBE": {"on_each_member's_sign": {"agree": 2, "disagree": 0}, "on_each_pair's_order": {"agree": 0, "disagree": 0, "too_close_to_tell": 1}}, "all methods": {"on_each_member's_sign": {"agree": 2, "disagree": 0}, "on_each_pair's_order": {"agree": 0, "disagree": 0, "too_close_to_tell": 1}}, "r²SCAN+rVV10 against rev-vdW-DF2": {"on_each_member's_sign": {"agree": 2, "disagree": 0}, "on_each_pair's_order": {"agree": 0, "disagree": 0, "too_close_to_tell": 1}, "mean_difference": 0.035, "mean_absolute_difference_as_percent_of_the_mean_size": 3.3, "mean_absolute_difference_in_changes_between_members_as_percent_of_their_mean_size": null}, "optB88-vdW against rev-vdW-DF2": {"on_each_member's_sign": {"agree": 2, "disagree": 0}, "on_each_pair's_order": {"agree": 0, "disagree": 0, "too_close_to_tell": 1}, "mean_difference": 0.02, "mean_absolute_difference_as_percent_of_the_mean_size": 2.8, "mean_absolute_difference_in_changes_between_members_as_percent_of_their_mean_size": null}, "RPBE against rev-vdW-DF2": {"on_each_member's_sign": {"agree": 2, "disagree": 0}, "on_each_pair's_order": {"agree": 0, "disagree": 0, "too_close_to_tell": 1}, "mean_difference": -0.035, "mean_absolute_difference_as_percent_of_the_mean_size": 5.2, "mean_absolute_difference_in_changes_between_members_as_percent_of_their_mean_size": null}}}]}